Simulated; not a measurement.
{"formula": "Mn4(C2O4)(PO4)2·2H2O", "space_group": "P2_1/c", "property": "Bader charges", "method": {"name": "r²SCAN+U+rVV10 (U = 1.7 eV on Mn), with Bader's analysis of the density", "program": "our DFT code", "known_error": "In our tests on over 100 crystals, our DFT code's and VASP's mean charges of an element differed by 0.01 e in the median, and by about 0.3 e at most, in perchlorates, where our DFT code's match a calculation with all the electrons."}, "notes": ["Sites are numbered by element in the order of the structure's list, and are given only where an element's atoms differ by 0.05 e or more.", "A Bader charge is not an oxidation state: in a salt it's usually smaller, and in an alloy it also counts how the atoms share the space.", "Our own script averages the atoms' charges, and gives any maximum of the density on a bond between two like atoms of a non-metal or metalloid to those atoms.", "The remaining notes are on the crystal's structure and ground state.", "In our tests on oxides of divalent Mn or Ni, the gap in r²SCAN with a U was mostly too narrow, by up to 1.8 eV.", "r²SCAN+U+rVV10 can choose the wrong magnetic order, or give one to a crystal that really has none."], "structure": {"cell": {"a": 10.167, "b": 6.496, "c": 10.046, "beta": 116.4}, "sites": [["Mn", "4e", 0.115, 0.1471, 0.4728], ["Mn", "4e", 0.2353, 0.5212, 0.7317], ["H", "4e", 0.2595, 0.0272, 0.7708], ["H", "4e", 0.3756, 0.1182, 0.7234], ["C", "4e", 0.4587, 0.046, 0.5418], ["P", "4e", 0.1042, 0.6513, 0.3947], ["O", "4e", 0.0434, 0.097, 0.2385], ["O", "4e", 0.0799, 0.6736, 0.9863], ["O", "4e", 0.1598, 0.0349, 0.0025], ["O", "4e", 0.2163, 0.7038, 0.3373], ["O", "4e", 0.2776, 0.1424, 0.7168], ["O", "4e", 0.3278, 0.0949, 0.4629], ["O", "4e", 0.4725, 0.5648, 0.8195]], "relaxed_in": "r²SCAN+U+rVV10 (U = 1.7 eV on Mn)", "starting_structure": "a measured one from the Crystallography Open Database"}, "values": {"mean_charges_e": {"Mn": 1.6, "H": 0.64, "C": 1.75, "P": 3.87, "O": -1.44}, "charges_of_unlike_sites_e": {"O1": -1.57, "O2": -1.57, "O3": -1.56, "O4": -1.55, "O5": -1.28, "O6": -1.29, "O7": -1.27}, "mean_basin_volumes_Å3": {"Mn": 10.5, "H": 1.8, "C": 5.2, "P": 2.8, "O": 15.4}}, "ground_state": {"method": "r²SCAN+U+rVV10", "program": "our DFT code", "energy_above_hull_meV_per_atom": 39, "magnetic_order": "antiferromagnetic"}, "notes_on_the_results": {"notes": ["The basins leave out 5% of the cell, where the density is under 0.001 electrons per bohr³.", "The remaining notes are on the crystal's structure and ground state.", "The crystal's relaxation began in space group P-1 with 52 atoms in the primitive cell, and ended within 0.03 Å of the higher symmetry of space group P2_1/c."]}, "run_times": {"this_property": ["Our DFT code, r²SCAN+U+rVV10 single point with Bader charges (52 atoms, 72 k-points, spin-polarised): 5.0 min on 16 vCPUs (AMD EPYC)."]}}